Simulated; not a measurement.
{"material": "amorphous Zr₀.₉La₀.₁O₁.₄₂N₀.₃₅ on monolayer WS₂", "family": "amorphous insulators on monolayer channels", "design": {"channel": "WS2", "host": "Zr", "guest": "La", "share": 0.1, "nitrogen": 0.2}, "what": "one periodic stack of partly crystallised Zr₀.₉La₀.₁O₁.₄₂N₀.₃₅ and monolayer WS₂, with two interfaces", "formula": "La4W12Zr36H8N14O61S24", "method": "A stack is periodic, with one perfect trigonal prismatic sheet of 12 formula units between the two faces of a film of the insulator. The film was melted and quenched alone by the learned potential PET-MAD, with every mass set to 25 u, and four hydrogens on each face, which extra anions balance (two H₂O in an oxide). Restraints kept it within 21 Å, the anions apart, and each hydrogen on an anion near its face. That potential, with D3's dispersion, laid the sheet on the film and set the stack's height. Then r²SCAN+rVV10 relaxed its atoms for up to about eight steps at Γ, and r²SCAN at one other k-point lined up the sheet and the film's middle by the potentials at their atoms. The insulator's edges are medians over 6 cells of the glass alone, which PET-MAD quenched and r²SCAN relaxed. They are from PBE0 with 1/ε∞ of exact exchange, in one snapshot of PET-MAD's zero-point and 300 K vibrations. The sheet is cut from the 2H crystal, as r²SCAN+rVV10 relaxes that. Its edges are the free sheet's in HSE06, each moved as spin–orbit coupling moves r²SCAN's. The code is our DFT code, but for the crystal, the spin–orbit shifts and the glass's ε∞, which are VASP's.", "check_against_measurements": {"summary": "This method failed its check, against 20 barriers for holes by photoemission on MoS₂ and WS₂ of one or more layers. A change of insulator was 1.31 eV off (root mean square), where 0.5 was allowed and predicting no change gives 1.28. The values were 1.0 eV off, and the worst, one each of TiO₂ and ZnO, 2.5 eV. Three changes of channel on silica were 0.95 eV off, against 0.57. Six conduction edges by internal photoemission were from 0.4 eV too low to 1.4 eV too high. These figures are from before hydrogen was tethered to the anions in the melt. The channel's gap, which the barrier for electrons subtracts, is unchecked, as are the density, the permittivity and the bonds.", "properties": {}}, "caveats": ["The barriers rest on the dipoles of the film's faces, which the potential and the assumed amount of hydrogen set, and the standard errors leave that out. The potential feels no long-range field, and nothing keeps a film unpolarised. So a stack's barriers are for the film's middle, between faces whose own can differ by 2 eV. An insulator that is grown on a sheet may meet it quite differently, and its screening of the sheet's gap isn't included.", "A stack has a gap if r²SCAN gives it over 0.3 eV at its one k-point. The others are averaged in, and the mean is unsound if they are the majority.", "By our own rule, a cell is partly crystallised if its cations' strongest Bragg peak is over half a perfect crystal's. Glassy ones have 0.15 to 0.4 of it, and some lie between.", "The hybrid's gaps of these glasses can miss those of real films by about 2 eV either way. Silica's is 9.9 eV against a measured 8.9 (Afanas'ev and Stesmans, 2000).", "The quick quench leaves defects in some films, such as molecules of water, or silicon with under four anions."], "against_photoemission": "This very pair wasn't compared. In the check's ZrO₂ on monolayer WS₂, the barrier for holes is 0.57 eV below one group's measured value. Nitrogen moves the valence edge, and this design may miss by another amount.", "this_stack": {"electron_barrier_ev": 1.615, "hole_barrier_ev": 0.434, "r2scan_gap_at_one_k_point_ev": 1.911}, "mean_of_all_stacks": {"electron_barrier_ev": 1.649, "hole_barrier_ev": 0.398, "percent_with_a_gap": 100.0}, "partly_crystallised": true, "strongest_bragg_peak_of_the_cations": 0.523, "closest_pair_across_without_hydrogen": {"atoms": "S–O", "angstrom": 2.93}, "hydrogens_on_no_anion": 0, "quench_ps": 14.7, "structure_from_learned_potential": {"lattice_angstrom": [[10.97, 0.0, 0.0], [-5.485, 9.5, 0.0], [0.0, 0.0, 25.5]], "sites_fractional": [["W", 0.1743, 0.686, 0.066], ["S", 0.8418, 0.3529, 0.0025], ["S", 0.8387, 0.3523, 0.122], ["W", 0.3414, 0.0194, 0.0654], ["S", 0.0103, 0.6876, 0.0036], ["S", 0.0061, 0.6846, 0.1266], ["W", 0.1743, 0.186, 0.0649], ["S", 0.8415, 0.8516, 0.0038], ["S", 0.8419, 0.8538, 0.1265], ["W", 0.341, 0.5199, 0.0659], ["S", 0.009, 0.1864, 0.003], ["S", 0.0081, 0.1875, 0.1256], ["W", 0.5089, 0.8531, 0.066], ["S", 0.1763, 0.5212, 0.0043], ["S", 0.1727, 0.5184, 0.1272], ["W", 0.508, 0.3528, 0.0647], ["S", 0.175, 0.0189, 0.0041], ["S", 0.1748, 0.0201, 0.1265], ["W", 0.6754, 0.6863, 0.0655], ["S", 0.3414, 0.3539, 0.0042], ["S", 0.3411, 0.3524, 0.126], ["W", 0.8426, 0.0198, 0.0644], ["S", 0.5088, 0.6869, 0.0054], ["S", 0.5088, 0.6861, 0.1272], ["W", 0.6727, 0.1837, 0.0633], ["S", 0.3419, 0.8521, 0.0048], ["S", 0.3425, 0.8545, 0.1276], ["W", 0.8412, 0.5214, 0.0635], ["S", 0.5056, 0.1851, 0.0031], ["S", 0.5093, 0.1871, 0.1256], ["W", 0.0081, 0.8524, 0.0653], ["S", 0.673, 0.5201, 0.0032], ["S", 0.675, 0.5189, 0.1257], ["W", 0.0092, 0.353, 0.0641], ["S", 0.6737, 0.0165, 0.0032], ["S", 0.6776, 0.0216, 0.1254], ["O", 0.62, 0.509, 0.3258], ["La", 0.0173, 0.2416, 0.7495], ["Zr", 0.5315, 0.8834, 0.6073], ["O", 0.0495, 0.5538, 0.605], ["O", 0.19, 0.5401, 0.3488], ["O", 0.247, 0.3498, 0.7015], ["O", 0.1056, 0.6214, 0.4293], ["O", 0.6584, 0.1824, 0.647], ["N", 0.453, 0.5252, 0.4397], ["O", 0.4887, 0.2577, 0.3924], ["N", 0.9198, 0.0881, 0.256], ["Zr", 0.1644, 0.6571, 0.5378], ["N", 0.603, 0.3547, 0.7668], ["Zr", 0.0363, 0.3037, 0.5101], ["O", 0.092, 0.9334, 0.4644], ["O", 0.2739, 0.2165, 0.4689], ["O", 0.5281, 0.0664, 0.4487], ["La", 0.2286, 0.0685, 0.3904], ["Zr", 0.2251, 0.2328, 0.6341], ["O", 0.606, 0.0282, 0.2401], ["O", 0.8269, 0.772, 0.3774], ["O", 0.8474, 0.7772, 0.7132], ["O", 0.6543, 0.2616, 0.3076], ["Zr", 0.3076, 0.8872, 0.6968], ["O", 0.3393, 0.6932, 0.5889], ["Zr", 0.6033, 0.7244, 0.3994], ["O", 0.1389, 0.4821, 0.7969], ["O", 0.2351, 0.1413, 0.7576], ["Zr", 0.1019, 0.2408, 0.2985], ["O", 0.3687, 0.1154, 0.248], ["O", 0.8707, 0.7788, 0.2743], ["N", 0.3749, 0.4635, 0.6103], ["Zr", 0.3486, 0.5819, 0.8314], ["O", 0.765, 0.1434, 0.7532], ["O", 0.8072, 0.4413, 0.6918], ["O", 0.1854, 0.6825, 0.7218], ["O", 0.1326, 0.8935, 0.6794], ["O", 0.1812, 0.8752, 0.7842], ["O", 0.7007, 0.4187, 0.4796], ["Zr", 0.4085, 0.3349, 0.7482], ["O", 0.8491, 0.5473, 0.3987], ["Zr", 0.8266, 0.623, 0.326], ["O", 0.7548, 0.6631, 0.6069], ["O", 0.4979, 0.3849, 0.2311], ["Zr", 0.4066, 0.9519, 0.2619], ["O", 0.2646, 0.1065, 0.584], ["O", 0.9667, 0.3066, 0.3238], ["O", 0.6216, 0.7843, 0.3264], ["O", 0.5077, 0.7435, 0.7989], ["Zr", 0.7553, 0.547, 0.7403], ["N", 0.6986, 0.916, 0.4388], ["O", 0.9243, 0.0098, 0.7731], ["O", 0.2813, 0.2458, 0.3246], ["Zr", 0.8258, 0.9054, 0.3119], ["Zr", 0.8677, 0.3721, 0.6261], ["O", 0.491, 0.2149, 0.5204], ["O", 0.3697, 0.5564, 0.9064], ["O", 0.7898, 0.7176, 0.4805], ["La", 0.6709, 0.8867, 0.7423], ["O", 0.4386, 0.2688, 0.6557], ["O", 0.3879, 0.956, 0.6229], ["Zr", 0.781, 0.1825, 0.2713], ["O", 0.9147, 0.3757, 0.2318], ["Zr", 0.6425, 0.2123, 0.7258], ["Zr", 0.5973, 0.1339, 0.3742], ["N", 0.9478, 0.0935, 0.4876], ["Zr", 0.9785, 0.7296, 0.4378], ["N", 0.2429, 0.7122, 0.861], ["Zr", 0.7723, 0.5685, 0.5372], ["O", 0.9103, 0.6075, 0.7942], ["Zr", 0.4902, 0.3148, 0.3034], ["O", 0.1098, 0.823, 0.3732], ["O", 0.6888, 0.3945, 0.5902], ["N", 0.0655, 0.3349, 0.4277], ["O", 0.9786, 0.6522, 0.5144], ["O", 0.9484, 0.9199, 0.5638], ["O", 0.7218, 0.9076, 0.6416], ["O", 0.8713, 0.3113, 0.5438], ["O", 0.5537, 0.4977, 0.5355], ["La", 0.239, 0.5487, 0.6634], ["O", 0.7337, 0.0696, 0.3411], ["Zr", 0.485, 0.3584, 0.4631], ["O", 0.3722, 0.4248, 0.806], ["Zr", 0.4885, 0.8807, 0.476], ["Zr", 0.8792, 0.8685, 0.6393], ["Zr", 0.1289, 0.072, 0.5226], ["O", 0.5946, 0.056, 0.5519], ["N", 0.2578, 0.7436, 0.2741], ["Zr", 0.2651, 0.5237, 0.4265], ["N", 0.2203, 0.5153, 0.508], ["Zr", 0.7841, 0.887, 0.5076], ["N", 0.5756, 0.7963, 0.537], ["Zr", 0.4199, 0.5787, 0.5409], ["Zr", 0.9617, 0.4409, 0.3865], ["O", 0.4553, 0.8058, 0.6821], ["Zr", 0.1037, 0.6465, 0.7934], ["Zr", 0.4837, 0.1548, 0.5947], ["O", 0.0371, 0.0689, 0.6712], ["O", 0.9932, 0.332, 0.6685], ["O", 0.995, 0.0673, 0.3579], ["O", 0.572, 0.5368, 0.7045], ["Zr", 0.1159, 0.53, 0.2721], ["Zr", 0.5608, 0.4791, 0.6288], ["O", 0.1898, 0.403, 0.2519], ["O", 0.9635, 0.548, 0.3137], ["N", 0.4075, 0.7478, 0.4117], ["Zr", 0.2577, 0.7624, 0.359], ["N", 0.4031, 0.9802, 0.3404], ["N", 0.7897, 0.2532, 0.424], ["Zr", 0.064, 0.96, 0.7415], ["O", 0.3042, 0.8384, 0.5089], ["O", 0.4569, 0.0403, 0.7381], ["O", 0.1251, 0.2397, 0.5673], ["Zr", 0.8841, 0.1233, 0.4118], ["Zr", 0.6853, 0.2301, 0.4967], ["H", 0.8926, 0.3852, 0.1956], ["H", 0.3746, 0.1612, 0.2149], ["H", 0.9267, 0.0657, 0.2176], ["H", 0.5302, 0.4817, 0.2228], ["H", 0.2582, 0.9512, 0.8026], ["H", 0.2003, 0.6682, 0.8964], ["H", 0.3846, 0.4848, 0.9217], ["H", 0.3121, 0.815, 0.8685]]}, "structure_after_r2scan": {"lattice_angstrom": [[10.97, 0.0, 0.0], [-5.485, 9.5, 0.0], [0.0, 0.0, 25.5]], "sites_fractional": [["W", 0.1765, 0.7354, 0.0664], ["S", 0.8442, 0.4034, 0.0028], ["S", 0.8413, 0.4037, 0.1239], ["W", 0.3437, 0.0693, 0.0662], ["S", 0.0124, 0.7375, 0.0038], ["S", 0.0086, 0.7346, 0.1273], ["W", 0.1768, 0.2356, 0.0663], ["S", 0.8438, 0.9016, 0.0041], ["S", 0.8434, 0.903, 0.127], ["W", 0.3438, 0.5694, 0.0665], ["S", 0.0118, 0.2362, 0.0037], ["S", 0.0097, 0.2364, 0.1269], ["W", 0.5114, 0.9028, 0.0663], ["S", 0.1787, 0.5702, 0.0044], ["S", 0.1751, 0.5676, 0.1279], ["W", 0.5102, 0.4024, 0.0659], ["S", 0.1772, 0.0692, 0.0046], ["S", 0.1766, 0.069, 0.1279], ["W", 0.6762, 0.7358, 0.0658], ["S", 0.3426, 0.4018, 0.0053], ["S", 0.3439, 0.4022, 0.1278], ["W", 0.8443, 0.0697, 0.0649], ["S", 0.5095, 0.7361, 0.0048], ["S", 0.5108, 0.7361, 0.1282], ["W", 0.676, 0.2349, 0.0638], ["S", 0.3439, 0.9022, 0.005], ["S", 0.3443, 0.9027, 0.1282], ["W", 0.8433, 0.571, 0.0642], ["S", 0.5079, 0.2351, 0.0036], ["S", 0.5124, 0.2363, 0.1266], ["W", 0.0107, 0.9023, 0.0659], ["S", 0.6748, 0.5696, 0.0035], ["S", 0.6775, 0.5694, 0.127], ["W", 0.0106, 0.4026, 0.0649], ["S", 0.6762, 0.0671, 0.0032], ["S", 0.6798, 0.0722, 0.1262], ["O", 0.6191, 0.4916, 0.3256], ["La", 0.0208, 0.2288, 0.7509], ["Zr", 0.535, 0.8733, 0.6073], ["O", 0.0475, 0.5359, 0.6048], ["O", 0.1857, 0.5256, 0.3492], ["O", 0.2467, 0.3376, 0.7016], ["O", 0.1059, 0.6062, 0.4297], ["O", 0.6576, 0.1629, 0.6465], ["N", 0.4526, 0.5103, 0.4387], ["O", 0.4873, 0.2418, 0.3915], ["N", 0.9169, 0.0698, 0.2555], ["Zr", 0.1639, 0.6427, 0.538], ["N", 0.6042, 0.3422, 0.767], ["Zr", 0.0343, 0.2875, 0.5107], ["O", 0.0882, 0.9196, 0.4641], ["O", 0.2736, 0.2032, 0.4693], ["O", 0.5278, 0.0517, 0.4486], ["La", 0.2251, 0.0543, 0.3903], ["Zr", 0.2231, 0.2174, 0.6347], ["O", 0.6041, 0.0067, 0.2397], ["O", 0.8253, 0.7572, 0.377], ["O", 0.8446, 0.7658, 0.7132], ["O", 0.6487, 0.2414, 0.3055], ["Zr", 0.3084, 0.8745, 0.6965], ["O", 0.3393, 0.68, 0.5884], ["Zr", 0.6003, 0.7081, 0.3987], ["O", 0.1373, 0.4684, 0.7987], ["O", 0.2333, 0.1277, 0.7554], ["Zr", 0.099, 0.222, 0.2969], ["O", 0.3704, 0.1013, 0.2471], ["O", 0.8669, 0.7605, 0.2734], ["N", 0.3736, 0.4488, 0.61], ["Zr", 0.3509, 0.5684, 0.8308], ["O", 0.7639, 0.1283, 0.7529], ["O", 0.804, 0.4242, 0.691], ["O", 0.1883, 0.6698, 0.7229], ["O", 0.1277, 0.8729, 0.6792], ["O", 0.1852, 0.8641, 0.7841], ["O", 0.6995, 0.404, 0.4791], ["Zr", 0.4093, 0.3226, 0.748], ["O", 0.8498, 0.5337, 0.3988], ["Zr", 0.825, 0.607, 0.3261], ["O", 0.7559, 0.6466, 0.6072], ["O", 0.4913, 0.3755, 0.2313], ["Zr", 0.4051, 0.9352, 0.2628], ["O", 0.264, 0.0926, 0.5843], ["O", 0.967, 0.2901, 0.3229], ["O", 0.6193, 0.7674, 0.3253], ["O", 0.5038, 0.724, 0.7949], ["Zr", 0.7546, 0.5328, 0.7393], ["N", 0.6976, 0.9008, 0.4386], ["O", 0.9262, 0.9962, 0.774], ["O", 0.2789, 0.2287, 0.3233], ["Zr", 0.8234, 0.8872, 0.3115], ["Zr", 0.8664, 0.3536, 0.6261], ["O", 0.4892, 0.1996, 0.5197], ["O", 0.3983, 0.5575, 0.9053], ["O", 0.7898, 0.7012, 0.4802], ["La", 0.6756, 0.8736, 0.7409], ["O", 0.4382, 0.2549, 0.6558], ["O", 0.3867, 0.9423, 0.6226], ["Zr", 0.7772, 0.1629, 0.271], ["O", 0.913, 0.3544, 0.2294], ["Zr", 0.6432, 0.1987, 0.7252], ["Zr", 0.5966, 0.12, 0.3743], ["N", 0.9467, 0.0792, 0.4876], ["Zr", 0.9782, 0.7154, 0.4383], ["N", 0.2481, 0.7023, 0.8612], ["Zr", 0.7718, 0.5524, 0.5369], ["O", 0.913, 0.5994, 0.7921], ["Zr", 0.4872, 0.2977, 0.3028], ["O", 0.1093, 0.808, 0.3735], ["O", 0.6861, 0.3761, 0.5895], ["N", 0.0634, 0.3183, 0.4275], ["O", 0.9784, 0.6379, 0.5147], ["O", 0.9492, 0.9042, 0.5633], ["O", 0.7235, 0.8942, 0.6412], ["O", 0.868, 0.293, 0.5435], ["O", 0.5534, 0.4843, 0.5354], ["La", 0.2387, 0.5358, 0.6635], ["O", 0.7331, 0.055, 0.3411], ["Zr", 0.4847, 0.3446, 0.4624], ["O", 0.3691, 0.4066, 0.8072], ["Zr", 0.4887, 0.8667, 0.4762], ["Zr", 0.8803, 0.8529, 0.6386], ["Zr", 0.1291, 0.0585, 0.5226], ["O", 0.5911, 0.041, 0.551], ["N", 0.257, 0.7275, 0.2746], ["Zr", 0.2622, 0.5065, 0.4268], ["N", 0.2189, 0.4993, 0.5082], ["Zr", 0.784, 0.8708, 0.5069], ["N", 0.5762, 0.7834, 0.5375], ["Zr", 0.4186, 0.5647, 0.5414], ["Zr", 0.9596, 0.4264, 0.3862], ["O", 0.4556, 0.7948, 0.6817], ["Zr", 0.1049, 0.6349, 0.7937], ["Zr", 0.4814, 0.1403, 0.5942], ["O", 0.0364, 0.0527, 0.6713], ["O", 0.9918, 0.3159, 0.6694], ["O", 0.9942, 0.0513, 0.3574], ["O", 0.57, 0.5206, 0.704], ["Zr", 0.1144, 0.5133, 0.2725], ["Zr", 0.5604, 0.4637, 0.6281], ["O", 0.1866, 0.3859, 0.2508], ["O", 0.9567, 0.5276, 0.3122], ["N", 0.4066, 0.7308, 0.4123], ["Zr", 0.2573, 0.7478, 0.3603], ["N", 0.4012, 0.9635, 0.3406], ["N", 0.7879, 0.2387, 0.4227], ["Zr", 0.0627, 0.9439, 0.7415], ["O", 0.3028, 0.8235, 0.508], ["O", 0.4546, 0.0316, 0.7372], ["O", 0.1231, 0.2244, 0.5682], ["Zr", 0.8849, 0.1097, 0.4112], ["Zr", 0.6832, 0.2154, 0.4964], ["H", 0.8688, 0.3906, 0.206], ["H", 0.368, 0.1461, 0.2148], ["H", 0.916, 0.0398, 0.2176], ["H", 0.5148, 0.4724, 0.2282], ["H", 0.2642, 0.9416, 0.8014], ["H", 0.2076, 0.6595, 0.897], ["H", 0.4311, 0.4933, 0.9134], ["H", 0.3169, 0.8056, 0.868]]}, "definitions": "The barrier for holes is the channel's valence edge less the insulator's, and that for electrons is the insulator's conduction edge less the channel's. By our own rule, the glass's valence edge passes over one filled level for every 20 anions, which in oxides usually puts it 0.2 to 0.7 eV under the highest, and with nitrogen can put it further. Its conduction edge passes over up to as many empty levels that are spread over fewer than ten atoms.", "run_times": ["r²SCAN and HSE06 on the channel in our DFT code, 2 runs (3 to 12 atoms): 22 to 28 s each on 16 vCPUs (AMD EPYC, Intel Xeon).", "melt, quench and vibrations of the glass with PET-MAD, 6 runs (108 atoms): 1,938 to 2,370 s each on 4 vCPUs (AMD EPYC).", "r²SCAN relaxation of the glass in our DFT code, 6 runs (108 atoms): 148 to 864 s each on 16 vCPUs (AMD EPYC, Intel Xeon).", "levels of the glass in our DFT code, once with HSE06 and twice with dielectric-dependent PBE0, 6 runs (108 atoms): 274 to 532 s each on 16 vCPUs (AMD EPYC, Intel Xeon).", "melt and quench of the film with PET-MAD, 16 runs (123 atoms): 1,666 to 1,966 s each on 4 vCPUs (AMD EPYC).", "relaxation of the sheet on the film with PET-MAD and D3, 16 runs (159 atoms): 408 to 501 s each on 4 vCPUs (AMD EPYC).", "r²SCAN+rVV10 relaxation of the stack in our DFT code, 16 runs (159 atoms): 70 to 209 s each on 16 vCPUs (AMD EPYC, Intel Xeon)."]}